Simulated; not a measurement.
{"formula": "VO(HPO4)·4H2O", "space_group": "P-1", "property": "Bader charges", "method": {"name": "r²SCAN+U+rVV10 (U = 1 eV on V), with Bader's analysis of the density", "program": "our DFT code", "known_error": "In our tests on over 100 crystals, our DFT code's and VASP's mean charges of an element differed by 0.01 e in the median, and by about 0.3 e at most, in perchlorates, where our DFT code's match a calculation with all the electrons."}, "notes": ["Sites are numbered by element in the order of the structure's list, and are given only where an element's atoms differ by 0.05 e or more.", "A Bader charge is not an oxidation state: in a salt it's usually smaller, and in an alloy it also counts how the atoms share the space.", "Our own script averages the atoms' charges, and gives any maximum of the density on a bond between two like atoms of a non-metal or metalloid to those atoms.", "The remaining notes are on the crystal's structure and ground state.", "r²SCAN+U+rVV10 can choose the wrong magnetic order, or give one to a crystal that really has none.", "A U can give moments to a compound with one d electron that really has none, as it does the metal SrVO₃, and VO₂, whose ions really pair."], "caution": "The crystal's structure or ground state is in some doubt; see the notes after the results.", "values": {"mean_charges_e": {"V": 2.18, "H": 0.64, "P": 3.88, "O": -1.32}, "charges_of_unlike_sites_e": {"H1": 0.67, "H2": 0.66, "H3": 0.64, "H4": 0.64, "H5": 0.64, "H6": 0.63, "H7": 0.65, "H8": 0.64, "H9": 0.62, "H10": 0.63, "H11": 0.66, "H12": 0.64, "H13": 0.66, "H14": 0.66, "H15": 0.61, "H16": 0.65, "H17": 0.63, "H18": 0.64, "O1": -0.87, "O2": -1.5, "O3": -1.51, "O4": -1.47, "O5": -1.23, "O6": -1.27, "O7": -1.24, "O8": -1.27, "O9": -1.5, "O10": -1.27, "O11": -1.24, "O12": -1.51, "O13": -1.25, "O14": -1.51, "O15": -0.84, "O16": -1.45, "O17": -1.27, "O18": -1.51}, "mean_basin_volumes_Å3": {"V": 7.3, "H": 1.7, "P": 2.8, "O": 15.7}}, "structure": {"cell": {"a": 6.358, "b": 8.758, "c": 13.158, "alpha": 91.15, "beta": 104.77, "gamma": 108.6}, "sites": [["V", "2i", 0.0627, 0.3788, 0.3085], ["V", "2i", 0.3439, 0.0053, 0.1979], ["H", "2i", 0.0192, 0.1374, 0.6257], ["H", "2i", 0.0234, 0.7383, 0.102], ["H", "2i", 0.1187, 0.8809, 0.5506], ["H", "2i", 0.178, 0.489, 0.539], ["H", "2i", 0.1355, -0.024, 0.9586], ["H", "2i", 0.2399, 0.2786, 0.0572], ["H", "2i", 0.1876, 0.6764, 0.2635], ["H", "2i", 0.2547, 0.4395, 1.0046], ["H", "2i", 0.2873, 0.8587, 0.4885], ["H", "2i", 0.2932, 0.3629, 0.5146], ["H", "2i", 0.2623, 0.7205, 0.1029], ["H", "2i", 0.2507, 0.6598, 0.9377], ["H", "2i", 0.3259, 0.6818, 0.3847], ["H", "2i", 0.3164, 0.3589, 0.7543], ["H", "2i", 0.3938, 0.0646, -0.0071], ["H", "2i", 0.3485, 0.1094, 0.5048], ["H", "2i", 0.4393, 0.2528, 0.4393], ["H", "2i", 0.4947, 0.6653, 0.0123], ["P", "2i", 0.1311, 1.0007, 0.7558], ["P", "2i", 0.4499, 0.6166, 0.7328], ["O", "2i", -0.0211, 0.3649, 0.1821], ["O", "2i", 0.0347, 0.8568, 0.6696], ["O", "2i", 0.0228, 0.0127, 0.1697], ["O", "2i", 0.1426, 0.157, 0.6952], ["O", "2i", 0.1712, 0.91, 0.4873], ["O", "2i", 0.1787, 0.4131, 0.4834], ["O", "2i", 0.2242, 0.322, 0.9891], ["O", "2i", 0.1805, 0.6262, 0.3295], ["O", "2i", 0.2201, 0.6087, 0.6559], ["O", "2i", 0.1836, 0.7611, 0.1493], ["O", "2i", 0.2706, -0.0003, 0.0203], ["O", "2i", 0.374, 0.0275, 0.8244], ["O", "2i", 0.331, 0.6438, 0.0087], ["O", "2i", 0.3865, 0.3802, 0.335], ["O", "2i", 0.4014, 0.0031, 0.3227], ["O", "2i", 0.4164, 0.4631, 0.7958], ["O", "2i", 0.4582, 0.2207, 0.5111], ["O", "2i", 0.4548, 0.2413, 0.181]], "relaxed_in": "r²SCAN+U+rVV10 (U = 1 eV on V)", "starting_structure": "a measured one from the Crystallography Open Database"}, "ground_state": {"method": "r²SCAN+U+rVV10", "program": "our DFT code", "energy_above_hull_meV_per_atom": 3, "magnetic_order": "ferromagnetic", "kind_of_order_is_decided_in_this_method": false}, "notes_on_the_results": {"notes": ["The remaining notes are on the crystal's structure and ground state.", "The magnetic order is undecided, since the lowest states are too close to rank with confidence."]}, "run_times": {"this_property": ["Our DFT code, r²SCAN+U+rVV10 single point with Bader charges (80 atoms, 72 k-points, spin-polarised): 3.7 min on 16 vCPUs (Intel Xeon)."]}}